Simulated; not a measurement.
{"formula": "Zr4BN", "space_group": "Imma", "property": "phonon-limited electrical resistivity", "method": {"name": "Harmonic phonons and their coupling to the electrons by linear response in r²SCAN, without spin–orbit coupling, and then the Boltzmann equation, whose result our own script scales to the converged plasma energy", "program": "dft", "known_error": "In our tests it gave 0.35 to 1.6 times the measured resistivities of 37 compounds, and typically 0.85 times."}, "notes": ["The mesh of phonons stands for a supercell 13 Å wide. The electrons' smearing of 0.4 eV, with which the phonons were calculated, can hide a weak charge-density wave. For the sums over the Fermi surface, the phonons and their coupling were interpolated onto a much denser mesh.", "The resistivity that is given without an axis is the inverse of the conductivity's mean over directions, the mean free path is a mean too, and the plasma energy a root mean square.", "The mean free path isn't scaled to the converged plasma energy, and its convergence with the mesh for the Fermi surface wasn't checked. With an eighth of the points on the mesh for the Fermi surface, the resistivity comes out within 1%, and the wire's differs by under 1%. The full mesh's density of states is within 3% of the converged one. The phonons' own mesh wasn't refined.", "In our tests on 20 superconductors, λ in r²SCAN was typically 1.5 times the value inferred from experiment."], "values": {"resistivity_300K_microohm_cm": 32, "resistivity_by_axis_300K_microohm_cm": {"a": 27, "b": 35, "c": 36}, "resistivity_rise_300K_percent_per_K": 0.4, "resistivity_77K_microohm_cm": 3.8, "resistivity_of_8nm_wire_along_best_of_three_axes_300K_microohm_cm": 56, "current_weighted_mean_free_path_300K_nm": 9.1, "drude_lifetime_300K_fs": 22, "electronic_thermal_conductivity_by_wiedemann_franz_300K_W_per_m_K": 23, "plasma_energy_eV": 2.6, "plasma_energy_by_axis_eV": {"a": 2.9, "b": 2.6, "c": 2.5}, "root_mean_square_fermi_speed_1e6_m_per_s": 0.37, "states_of_both_spins_at_fermi_level_per_eV_per_atom": 0.34, "electron_phonon_coupling_lambda": 0.2, "transport_electron_phonon_coupling": 0.22, "phonon_energy_below_which_half_of_the_transport_coupling_lies_meV": 22, "phonon_energy_below_which_half_of_the_resistivity_at_77K_lies_meV": 18}, "structure": {"cell": {"a": 6.631, "b": 6.743, "c": 9.462}, "sites": [["Zr", "8h", 0, 0.0185, 0.2461], ["Zr", "8i", 0.2456, 0.25, 0.0088], ["B", "4a", 0, 0, 0], ["N", "4c", 0.25, 0.25, 0.25]], "relaxed_in": "r²SCAN", "starting_structure": "a calculated one from the Alexandria database"}, "ground_state": {"method": "r²SCAN", "program": "dft", "energy_above_hull_meV_per_atom": 51, "magnetic_order": "none"}, "notes_on_the_results": {"notes": ["In μΩ cm, the resistivity is 1207 times the transport coupling, λ_tr, over the square of the plasma energy in eV, times 0.88 for how fully 300 K excites the phonons, and times 0.94 for the rest: the current favours the states that scatter least, and the bands change within kT of the Fermi level. The rise with temperature and the value at 77 K are by Ziman's formula, which at 77 K lay 10 to 80% above the full Boltzmann equation in our tests.", "The wire is a square one along a, the best of three directions at right angles, whose walls scatter every electron diffusely. Wires in other directions may differ: in our two tests on cubic metals, they gave up to 7% more in NiAl, and about twice as much in ReO₃."]}, "run_times": {"this_property": ["r²SCAN single point, 2 runs (12 atoms): 8 s (48 k-points) and 26 s (432 k-points) on 4 vCPUs (Intel Xeon Platinum 8488C).", "r²SCAN relaxation (12 atoms, 192 k-points, 4 steps): 9 s on 16 vCPUs (Intel Xeon).", "r²SCAN DFPT electron–phonon coupling with its ground state, Boltzmann resistivity and Eliashberg equations (12 atoms, 6×6×6 k-mesh, 2×2×2 q-mesh, 14×14×14 fine k- and q-mesh): 19 min on 60 vCPUs (Intel Xeon).", "Together these used 20 vCPU-hours."]}}